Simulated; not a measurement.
{"material": "amorphous SiO₂/largely crystalline HfO₂ with an oxide layer of 50% C and 50% Gd", "family": "dipole layers between amorphous silica and largely crystalline hafnia", "design": {"dopant": "Gd", "codopant": "C", "share": 50}, "added_cations_1e14_per_cm2": {"C": 3.63, "Gd": 3.63}, "method": "Learned potentials made this structure. NEP89 quenched the two films, and PET-MAD relaxed them, and then, with every mass set to 25 u, melted the middle of the stack at 5000 K, held it at 3200 K for 4.5 ps, cooled it to 1400 K in 9 ps and then to 100 K, and relaxed it. r²SCAN in VASP at 420 eV (PAW, Γ point, dipole correction) then relaxed it for up to 12 steps, towards 0.12 eV/Å. Atoms tagged 0 stayed where the potentials put them, and those tagged 2 moved as one body. A threshold shift is the vacuum step of a blank, which is the same stack with a layer of HfO₂, less this stack's. The learned potential is poor for open 4f shells, so it melted Y in place of Gd, and only the DFT relaxation tells the two apart. There Gd is trivalent, with its 4f electrons held in the core, so their levels are left out of the gap. In trials with C alone, no chain of bonds joined the silica to the hafnia in 12 of 16 cells. The shift of such a cell is that of two separate faces with the oxide between them, and not of a bonded gate stack. About half of the carbon was free CO₂. Our DFT code has no PAW file of Eu, Gd or Yb with 4f in the core, so VASP calculated these cells. The undoped ones are our DFT code's.", "check_against_measurements": "This method missed its check: for six elements, differences between mean shifts were 0.32 V off, where 0.25 was allowed and predicting no change gives 0.44. That supports a large change's direction, and not its size. The other quantities are unchecked. No measured shift was compared for C. Measured with Gd alone, in other stacks: about −0.35 V from a cap of unknown dose, though +0.11 V without the gate's silicon overlayer (Caraveo-Frescas et al., Applied Physics Letters, 2012).", "limits": "There is no silicon channel, gate metal or fixed charge, and the layer was put at the interface by hand. The potentials have no explicit long-range electrostatics. PET-MAD's energies favour large dipoles more than r²SCAN's do, so it probably exaggerates differences between layers. The slab's free faces can set its gap. The melt's height is fixed by an assumed volume for each oxide, which the added thickness mostly repeats.", "note": "This is one small glass. Its step scatters from glass to glass by 0.6 to 1.2 V, depending on the layer, so only the mean of many is a prediction. A state's shares are of its weight inside VASP's PAW spheres, and another division would give other shares.", "zero_of_the_shifts": "The blank only adds HfO₂ to HfO₂, which should shift nothing, yet its vacuum step lies 0.26 ± 0.05 V from that of the stack with no layer, for an unknown cause. So the zero of these shifts is unsure by about that much, and those from the blank were mostly more negative than the measured ones.", "threshold_shift_of_all_cells_V": {"mean": -0.53, "standard_error": 0.09, "cells": 125, "mean_from_the_stack_with_no_layer": -0.276}, "r2SCAN": {"vacuum_step_hafnia_less_silica_eV": -1.784, "slab_gap_eV": 3.86, "highest_filled_state_shares": {"O": 0.96, "Si": 0.0, "Hf": 0.0, "Gd": 0.03, "C": 0.0}, "lowest_empty_state_shares": {"O": 0.16, "Si": 0.0, "Hf": 0.84, "Gd": 0.0, "C": 0.0}, "threshold_shift_V": 1.237, "largest_force_left_eV_per_angstrom": 0.399, "dopants": {"C": {"effective_coordination_number": 2.35, "oxygen_bond_angstrom": 1.223, "share_of_its_oxygens_on_Si": 0.2, "share_of_its_oxygens_on_Hf": 0.2}, "Gd": {"effective_coordination_number": 5.53, "oxygen_bond_angstrom": 2.282, "share_of_its_oxygens_on_Si": 0.29, "share_of_its_oxygens_on_Hf": 0.57}}, "Si_O_Si_bridges": 45, "oxygens_on_one_Si": 6, "O_O_bonds": 0}, "structure_from_the_learned_potentials": {"cell_angstrom": [10.5, 10.5, 30.0], "elements": "O O Si Si O O O O O Si O O O Si Si Si O O Si O Si O O Si O Si O Si O O O O O O O Si Si O Si O Si Si Si O O O Si Si O Si O O O O Si O O Si O O O O O O Si O O O O O Si O Hf O O O O Hf Hf Hf O O O O O Hf O Hf O Hf O O O O Hf Hf O O Hf O O O Hf Hf Hf O O O O Hf O O Hf O O Hf Hf O O O O O O O O Hf O Hf O O O O Hf O O O Hf Hf O Hf O O Hf O Gd O O O O O C O O O C O C O O Gd O Gd C O O Gd", "tags": "0101110001010011111010110011101101100000001000010100000110111011010100112212122211112121211122221212111212221122211211221221111211121221222112121111111111111111111111", "positions_angstrom": [[4.548, 9.423, 6.36], [9.895, 3.463, 9.421], [1.286, 8.733, 8.969], [0.637, 2.499, 9.894], [3.942, 1.325, 14.052], [3.83, 1.393, 11.174], [8.358, 1.677, 8.53], [8.595, 7.397, 7.824], [8.01, 4.345, 7.636], [4.701, 6.57, 10.323], [7.079, 8.586, 5.871], [0.304, 1.383, 11.022], [4.397, 6.359, 8.747], [4.321, 5.8, 7.251], [5.62, 8.784, 12.005], [4.637, 1.223, 12.616], [8.888, 8.554, 9.992], [7.6, 4.517, 12.184], [7.709, 5.908, 11.279], [0.946, 1.65, 8.512], [9.368, 7.221, 9.226], [2.76, 8.645, 8.282], [5.947, 1.432, 9.759], [3.114, 4.211, 11.186], [8.089, 6.135, 5.644], [7.242, 4.876, 6.291], [7.054, 9.434, 11.593], [4.471, 2.117, 9.849], [4.814, 10.066, 12.618], [6.336, 0.711, 5.388], [4.75, 8.142, 10.766], [3.446, 5.815, 11.089], [6.229, 2.314, 7.428], [5.785, 7.696, 13.143], [3.05, 3.852, 12.799], [0.662, 1.818, 6.902], [0.393, 9.435, 6.295], [3.767, 2.085, 8.362], [6.037, 2.273, 5.83], [2.039, 2.406, 6.326], [8.977, 3.139, 8.099], [6.831, 1.205, 8.428], [0.609, 10.364, 11.601], [0.237, 0.528, 5.996], [6.647, 10.227, 7.807], [4.456, 2.57, 5.689], [3.451, 2.866, 6.945], [8.508, 8.724, 11.542], [1.895, 8.942, 5.853], [3.833, 4.329, 14.158], [9.952, 2.892, 6.817], [6.951, 3.549, 5.319], [3.434, 4.455, 7.227], [9.718, 8.455, 5.701], [8.378, 7.651, 6.236], [4.429, 3.66, 10.358], [1.807, 3.538, 10.454], [3.227, 8.516, 6.708], [9.691, 9.657, 12.129], [3.491, 5.95, 14.487], [1.576, 10.385, 12.853], [3.613, 6.975, 6.38], [5.376, 4.672, 13.592], [6.209, 6.048, 10.669], [6.135, 9.835, 6.31], [8.78, 5.917, 10.032], [0.512, 7.299, 9.146], [8.276, 7.193, 12.151], [0.296, 9.447, 7.908], [5.799, 5.492, 6.685], [6.574, 3.66, 13.123], [1.293, 9.512, 10.372], [1.411, 0.216, 23.152], [5.246, 8.971, 22.672], [6.373, 7.176, 20.954], [0.042, 0.22, 24.624], [3.594, 5.46, 19.046], [9.248, 1.966, 24.252], [1.41, 7.217, 23.15], [9.248, 8.965, 24.254], [6.275, 5.271, 19.01], [5.944, 2.268, 12.558], [3.9, 0.199, 20.396], [6.417, 0.319, 17.23], [5.291, 7.22, 24.63], [5.238, 9.167, 17.242], [8.103, 0.216, 24.68], [5.036, 5.47, 20.571], [2.523, 1.966, 22.868], [10.156, 5.519, 20.45], [3.803, 3.74, 20.924], [6.187, 2.155, 19.021], [0.043, 7.219, 24.625], [8.102, 3.717, 24.679], [3.995, 8.965, 24.255], [6.659, 7.217, 23.157], [6.382, 3.704, 21.034], [10.496, 5.472, 22.667], [2.507, 0.369, 18.965], [7.771, 1.967, 22.868], [1.403, 9.058, 19.084], [9.28, 7.428, 20.159], [7.661, 3.742, 19.328], [1.41, 3.717, 23.151], [5.141, 8.862, 20.564], [8.102, 7.216, 24.681], [5.291, 0.218, 24.629], [7.772, 5.468, 22.867], [1.175, 1.989, 18.991], [4.929, 2.044, 20.596], [7.773, 8.966, 22.868], [5.291, 3.718, 24.631], [3.995, 5.466, 24.257], [9.15, 10.443, 20.147], [1.1, 3.667, 21.004], [3.996, 1.965, 24.257], [7.392, 0.483, 19.11], [1.178, 7.213, 21.022], [10.496, 8.971, 22.668], [5.245, 5.471, 22.673], [6.582, 9.06, 19.11], [0.042, 3.718, 24.623], [2.85, 3.717, 24.679], [9.858, 7.742, 16.834], [9.109, 3.709, 20.797], [10.24, 1.922, 20.457], [6.392, 0.347, 20.955], [6.66, 0.216, 23.157], [3.582, 0.218, 17.265], [1.136, 5.482, 19.102], [6.476, 7.619, 16.885], [2.851, 0.216, 24.679], [2.497, 7.161, 19.422], [10.496, 1.971, 22.666], [2.524, 8.967, 22.864], [1.101, 0.308, 21.026], [9.247, 5.466, 24.253], [6.659, 3.717, 23.157], [5.244, 1.972, 22.673], [2.379, 3.81, 19.466], [8.896, 5.252, 18.82], [2.85, 7.216, 24.678], [10.486, 9.009, 20.581], [2.523, 5.467, 22.866], [4.922, 2.07, 16.901], [8.764, 2.031, 18.925], [1.266, 5.665, 14.706], [9.913, 1.417, 14.627], [3.984, 3.574, 15.556], [7.267, 5.217, 15.601], [7.185, 3.977, 15.701], [2.102, 7.704, 14.255], [1.613, 7.274, 17.06], [3.842, 7.231, 20.915], [0.241, 0.785, 15.101], [4.034, 8.483, 18.772], [0.48, 7.49, 16.92], [6.995, 3.343, 16.79], [7.262, 3.205, 14.588], [5.641, 6.81, 14.984], [4.478, 8.648, 15.517], [7.54, 7.007, 18.72], [2.143, 6.468, 14.478], [1.061, 0.154, 15.658], [3.666, 2.327, 18.803], [3.011, 9.794, 14.29]]}, "structure_after_r2SCAN": {"cell_angstrom": [10.5, 10.5, 30.0], "elements": "O O Si Si O O O O O Si O O O Si Si Si O O Si O Si O O Si O Si O Si O O O O O O O Si Si O Si O Si Si Si O O O Si Si O Si O O O O Si O O Si O O O O O O Si O O O O O Si O Hf O O O O Hf Hf Hf O O O O O Hf O Hf O Hf O O O O Hf Hf O O Hf O O O Hf Hf Hf O O O O Hf O O Hf O O Hf Hf O O O O O O O O Hf O Hf O O O O Hf O O O Hf Hf O Hf O O Hf O Gd O O O O O C O O O C O C O O Gd O Gd C O O Gd", "tags": "0101110001010011111010110011101101100000001000010100000110111011010100112212122211112121211122221212111212221122211211221221111211121221222112121111111111111111111111", "positions_angstrom": [[4.548, 9.423, 6.36], [9.879, 3.504, 9.404], [1.286, 8.733, 8.969], [0.623, 2.546, 9.848], [4.042, 1.454, 14.111], [3.799, 1.478, 11.183], [8.358, 1.677, 8.53], [8.595, 7.397, 7.824], [8.01, 4.345, 7.636], [4.69, 6.665, 10.296], [7.079, 8.586, 5.871], [0.25, 1.456, 10.977], [4.397, 6.359, 8.747], [4.321, 5.8, 7.251], [5.587, 8.912, 11.914], [4.632, 1.306, 12.607], [8.908, 8.6, 9.958], [7.57, 4.61, 12.144], [7.696, 6.001, 11.255], [0.946, 1.65, 8.512], [9.372, 7.246, 9.217], [2.76, 8.645, 8.282], [5.933, 1.436, 9.755], [3.086, 4.286, 11.041], [8.089, 6.135, 5.644], [7.242, 4.876, 6.291], [7.039, 9.518, 11.487], [4.469, 2.145, 9.837], [4.819, 10.176, 12.599], [6.336, 0.711, 5.388], [4.708, 8.253, 10.688], [3.432, 5.885, 11.034], [6.229, 2.314, 7.428], [5.803, 7.787, 13.003], [2.944, 3.884, 12.632], [0.662, 1.818, 6.902], [0.393, 9.435, 6.295], [3.767, 2.085, 8.362], [6.037, 2.273, 5.83], [2.039, 2.406, 6.326], [8.977, 3.139, 8.099], [6.831, 1.205, 8.428], [0.574, 10.449, 11.552], [0.237, 0.528, 5.996], [6.647, 10.227, 7.807], [4.456, 2.57, 5.689], [3.451, 2.866, 6.945], [8.493, 8.803, 11.492], [1.895, 8.942, 5.853], [3.666, 4.544, 13.922], [9.952, 2.892, 6.817], [6.951, 3.549, 5.319], [3.434, 4.455, 7.227], [9.718, 8.455, 5.701], [8.378, 7.651, 6.236], [4.432, 3.714, 10.288], [1.803, 3.6, 10.31], [3.227, 8.516, 6.708], [9.668, 9.735, 12.096], [3.335, 6.178, 14.072], [1.511, 10.607, 12.82], [3.613, 6.975, 6.38], [5.259, 4.765, 13.425], [6.198, 6.159, 10.652], [6.135, 9.835, 6.31], [8.774, 5.955, 10.027], [0.512, 7.299, 9.146], [8.28, 7.283, 12.12], [0.296, 9.447, 7.908], [5.799, 5.492, 6.685], [6.493, 3.766, 13.013], [1.271, 9.542, 10.368], [1.096, 0.43, 22.715], [4.931, 9.185, 22.236], [6.08, 7.379, 20.547], [-0.272, 0.434, 24.188], [3.325, 5.658, 18.63], [8.933, 2.18, 23.815], [1.095, 7.431, 22.714], [8.933, 9.179, 23.818], [6.003, 5.478, 18.621], [5.928, 2.347, 12.47], [3.619, 0.378, 19.946], [6.191, 0.5, 16.858], [4.976, 7.434, 24.194], [5.052, 9.329, 16.914], [7.788, 0.43, 24.243], [4.744, 5.664, 20.149], [2.208, 2.18, 22.431], [9.902, 5.689, 20.041], [3.513, 3.929, 20.47], [5.902, 2.333, 18.639], [-0.272, 7.433, 24.188], [7.788, 3.931, 24.242], [3.68, 9.179, 23.819], [6.344, 7.431, 22.72], [6.078, 3.908, 20.621], [10.181, 5.686, 22.23], [2.212, 0.58, 18.541], [7.456, 2.181, 22.431], [1.147, 9.252, 18.647], [9.061, 7.614, 19.788], [7.38, 3.937, 18.933], [1.096, 3.931, 22.714], [4.832, 9.052, 20.162], [7.787, 7.43, 24.244], [4.976, 0.432, 24.192], [7.457, 5.682, 22.43], [0.881, 2.181, 18.567], [4.636, 2.232, 20.172], [7.458, 9.18, 22.432], [4.976, 3.932, 24.194], [3.68, 5.68, 23.82], [8.894, 10.596, 19.674], [0.824, 3.874, 20.559], [3.681, 2.179, 23.82], [7.116, 0.68, 18.732], [0.93, 7.43, 20.6], [10.181, 9.185, 22.231], [4.93, 5.685, 22.236], [6.283, 9.287, 18.764], [-0.272, 3.932, 24.186], [2.535, 3.931, 24.242], [9.68, 7.574, 16.386], [8.84, 3.895, 20.408], [9.961, 2.131, 20.035], [6.104, 0.568, 20.563], [6.345, 0.43, 22.72], [3.258, 0.352, 16.788], [0.872, 5.683, 18.687], [6.407, 7.929, 16.538], [2.536, 0.43, 24.242], [2.232, 7.354, 18.994], [10.181, 2.185, 22.229], [2.209, 9.181, 22.428], [0.827, 0.51, 20.59], [8.932, 5.68, 23.816], [6.344, 3.931, 22.72], [4.929, 2.186, 22.236], [2.112, 4.007, 19.021], [8.642, 5.419, 18.462], [2.535, 7.43, 24.241], [10.24, 9.202, 20.153], [2.208, 5.681, 22.429], [4.678, 2.217, 16.447], [8.482, 2.223, 18.577], [1.104, 5.857, 14.247], [9.36, 1.264, 14.367], [3.732, 3.903, 15.371], [7.254, 5.39, 15.427], [7.108, 4.159, 15.566], [1.925, 7.937, 13.917], [1.499, 7.405, 16.666], [3.56, 7.425, 20.502], [-0.324, 0.668, 14.932], [3.793, 8.642, 18.367], [0.333, 7.457, 16.493], [6.87, 3.554, 16.668], [7.122, 3.335, 14.5], [5.514, 6.886, 14.8], [4.232, 8.65, 15.291], [7.318, 7.213, 18.399], [1.988, 6.688, 14.074], [0.484, 0.078, 15.57], [3.365, 2.467, 18.385], [2.766, 10.021, 14.425]]}, "run_times": ["melt and quench of 2 cells with the learned potential PET-MAD, 64 runs (166 atoms): 3,452 to 7,091 s each on 4 vCPUs (AMD EPYC).", "r²SCAN relaxation in VASP, 126 runs (166 atoms): 1,033 to 8,499 s each on 16 vCPUs (AMD EPYC, Intel Xeon).", "HSE06 single point in VASP, 4 runs (166 atoms): 1,476 to 3,916 s each on 16 vCPUs (AMD EPYC)."]}